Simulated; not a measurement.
{"formula": "CsK2TiBr6", "space_group": "P1", "property": "refractive index and optical absorption", "method": {"name": "r²SCAN+U+rVV10 by independent particles, moved to HSE06's gap, without excitons, local fields, phonons or spin–orbit coupling", "program": "dft", "known_error": "We have no test on magnets, and in our tests on 54 other crystals with direct gaps over 1.2 eV, it missed the refractive index measured below the gap by 3% on average."}, "notes": ["In a magnet one shift for all transitions is crude, and those within an ion's own shell, which colour many such crystals, are missing.", "The onsets share the error of HSE06's gap. In our tests on 44 magnetic insulators of 3d metals, HSE06 missed the measured gap, mostly an edge of absorption, by 0.7 eV on average, and was usually too wide.", "Coordinates of k are in the reciprocal axes of the conventional cell.", "The remaining notes are on the crystal's structure and ground state.", "In our tests on five chlorides and bromides, the gap in r²SCAN with a U was up to 1.5 eV too narrow.", "r²SCAN+U+rVV10 can choose the wrong magnetic order, or give one to a crystal that really has none.", "A U can give moments to a compound with one d electron that really has none, as it does the metal SrVO₃, and VO₂, whose ions really pair.", "With a U, an order of the d orbitals can distort a crystal far more than it really does."], "caution": "Some of these results are doubtful; see the notes after them.", "structure": {"cell": {"a": 7.937, "b": 7.984, "c": 8.222, "alpha": 90.33, "beta": 118.71, "gamma": 119.48}, "sites": [["Cs", "1a", 0, 0, 0], ["K", "1a", 0.5638, 0.2825, 0.8435], ["K", "1a", 0.6051, 0.8063, 0.405], ["Ti", "1a", 0.9738, 0.487, 0.4565], ["Br", "1a", 0.0871, 0.4243, 0.2252], ["Br", "1a", 0.0981, 0.2819, 0.6732], ["Br", "1a", 0.3954, 0.8231, 0.6703], ["Br", "1a", 0.5642, 0.145, 0.2237], ["Br", "1a", 0.8067, 0.6638, 0.2247], ["Br", "1a", 0.8513, 0.5753, 0.6702]], "relaxed_in": "r²SCAN+U+rVV10 (U = 1.4 eV on Ti)", "starting_structure": "a calculated one from the Alexandria database"}, "values": {"refractive_index_at_long_wavelengths": 1.71, "electronic_permittivity": 2.94, "refractive_index_at_589_nm": 1.76, "refractive_index_at_589_nm_by_polarisation": {"at 65° from a": 1.75, "at 22° from c": 1.76, "at 30° from a": 1.77}, "birefringence_at_long_wavelengths": 0.019, "birefringence_at_589_nm": 0.023, "abbe_number": null, "onset_of_direct_absorption_at_1_per_μm_eV": 3.81, "onset_above_band_gap_eV": 1.15, "onset_of_direct_absorption_at_10_per_μm_eV": 4.12, "direct_absorption_at_589_nm_per_μm": 0, "efficiency_of_an_ideal_solar_cell_0.5_μm_thick_by_direct_absorption_percent": 1.5}, "ground_state": {"method": "r²SCAN+U+rVV10", "program": "dft", "energy_above_hull_meV_per_atom": 77, "magnetic_order": "ferromagnetic", "kind_of_order_is_decided_in_this_method": false}, "notes_on_the_results": {"notes": ["Every transition is moved up by 0.86 eV, which makes the least direct gap 2.67 eV, as in HSE06. That is also its band gap.", "The transition across r²SCAN+U+rVV10's least direct gap, at the zone-boundary point k = (0.5, −0.5, 0), is forbidden or nearly so: its Kane energy 2|p|²/m is under 0.01 eV. No transition at that point up to 3.0 eV higher has a mean Kane energy of 1 eV.", "Direct absorption that is under 1 per μm, but can still matter in a thick piece, begins at the least direct gap of 2.67 eV.", "Some polarisation reaches 1 per μm at 2.74 eV, but from 2.78 to 3.79 eV none does, and only at 3.84 eV do they all. The first polarisation lies at 29° from b and the last at 30° from b, 58° apart. In between, the strongest absorption falls back to 0.00 per μm, at 3.04 eV.", "Up to 10 eV, the mean ε₂, smoothed by 0.1 eV, has 6 peaks, of which the lowest in energy and the most prominent are 1.3 at 4.3 eV, 1.8 at 5.1 eV, 2.0 at 5.9 eV and 2.8 at 7.2 eV.", "The mean index rises by 0.0383 from 656 to 486 nm, for an Abbe number of 19.8, which doesn't count, since the crystal absorbs at or near those wavelengths.", "Sunlight (AM1.5G) offers 4.3 mA/cm² above the band gap of 2.67 eV, of which a film 500 nm thick on a mirror, with no reflection at its front, absorbs 0.7. With only the radiative loss of a perfect absorber with that gap, a film's efficiency would be 1.5%.", "A weaker band lies below the main absorption, and the onset at 1 per μm may be either's.", "The remaining notes are on the crystal's structure and ground state.", "The crystal's relaxation began in space group R3 with 10 atoms in the primitive cell, and didn't keep that symmetry.", "The magnetic order is undecided, since the lowest states are too close to rank with confidence. The spins lie 7.9 Å or more apart and hardly couple, so they would be paramagnetic at all but the lowest temperatures.", "The gap depends on the order: in r²SCAN+U+rVV10 and on the same k-points, another state, with opposed spins and no net moment, has a gap that is 0.06 eV wider."]}, "run_times": {"this_property": ["HSE06 single point with band energies (10 atoms, 3×3×3 k-mesh, bands at 8 k-points, spin-polarised): 53 s on 16 vCPUs (AMD EPYC).", "r²SCAN+U+rVV10 single point with independent-particle optics (10 atoms, 144 k-points, 72-point k-mesh for the optics, 110 bands, k·p interpolation between the k-points, spin-polarised): 2.2 min on 16 vCPUs (Intel Xeon).", "r²SCAN+U+rVV10 single point with independent-particle optics (10 atoms, 144 k-points, 1 k-point for the optics, 27 empty bands, spin-polarised): 2.1 min on 16 vCPUs (Intel Xeon).", "Together these used 83 vCPU-minutes."]}}